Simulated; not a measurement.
{"formula": "DyNi10Si2", "space_group": "P4/nmm", "property": "magnetic moments under pressure", "method": {"name": "r²SCAN, from cells of slightly less and more volume with the shape and atoms relaxed, at 0 K", "program": "our DFT code", "known_error": "In our tests of r²SCAN on three strongly magnetic metals, the net moment's fall with pressure was within 12% of the measured one in two of them, but three times too small in YFe₂, and in 29 crystals whose d ln m/d ln V was 1 or more, another meta-GGA found no magnetic order in half, and typically differed by a factor of two in the rest; none of those tests used our PAW files with 4f in the core."}, "notes": ["The remaining notes are on the crystal's structure and ground state.", "Dy is calculated as trivalent, with its 4f electrons held in the core, so their moment and levels are left out. Its PAW file is pslibrary's, regenerated with an added f projector that was set by agreement with VASP."], "caution": "The crystal's structure or ground state is in some doubt; see the notes after the results.", "structure": {"origin_choice": 2, "cell": {"a": 8.097, "c": 4.626}, "sites": [["Dy", "2c", 0.25, 0.25, 0.2188], ["Ni", "4d", 0, 0, 0], ["Ni", "8i", 0.25, 0.0249, 0.7279], ["Ni", "8i", 0.25, 0.6037, 0.2376], ["Si", "4e", 0, 0, 0.5]], "relaxed_in": "r²SCAN", "starting_structure": "a measured one from the Crystallography Open Database"}, "values": {"log_moment_slope_with_log_volume": null, "hydrostatic_bulk_modulus_GPa": 183}, "ground_state": {"method": "r²SCAN", "program": "our DFT code", "energy_above_hull_meV_per_atom": 13, "magnetic_order_without_4f_moments": "antiferromagnetic", "kind_of_order_is_decided_in_this_method": false}, "notes_on_the_results": {"notes": ["With 2% less and more volume (steps of 0.02 in ln V), and the shape and atoms relaxed, in the same magnetic order, the pressure changes by +3.83 and −3.51 GPa, which is a bulk modulus of 183 GPa. Each 1% of volume changes a by 0.37% and c by 0.26%.", "The moments are lost when squeezed, so no slope is given. From the squeezed cell to the stretched one, the integral of the spin density's size is 0.000, 0.146 and 0.200 μB per atom.", "The remaining notes are on the crystal's structure and ground state.", "The magnetic order is undecided, since the lowest states are too close to rank with confidence. DFT often gives a metal weak moments, outside its 4f shells, that the real one lacks, so this one's may not be real. In the real crystal, ordered 4f spins can induce such weak moments, and set their order."]}, "run_times": {"this_property": ["Our DFT code, r²SCAN relaxation in a fixed cell, 9 runs (26 atoms, 300 k-points, spin-polarised): from 2.1 min (1 step) to 11 min (3 steps) on 16 vCPUs (Intel Xeon), summing to 50 min."]}}